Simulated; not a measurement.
{"formula": "K2PaNpN4", "space_group": "P2/m", "property": "Bader charges", "method": {"name": "r²SCAN, with Bader's analysis of the density", "program": "our DFT code", "known_error": "In our tests on over 100 crystals, our DFT code's and VASP's mean charges of an element differed by 0.01 e in the median, and by about 0.3 e at most, in perchlorates, where our DFT code's match a calculation with all the electrons."}, "notes": ["A Bader charge is not an oxidation state: in a salt it's usually smaller, and in an alloy it also counts how the atoms share the space.", "Our own script averages the atoms' charges, and gives any maximum of the density on a bond between two like atoms of a non-metal or metalloid to those atoms.", "The values leave out spin–orbit coupling.", "The remaining notes are on the crystal's structure and ground state.", "Few compounds of Pa have been made, so a missing competing phase is likelier than usual.", "A partly filled 5f shell has several states in r²SCAN, and a calculation can end in one that is up to 0.1 eV per atom above the lowest, with another gap and another ranking of the magnetic orders.", "The ground state's moments on neptunium are the spins alone, without the orbital moments that spin–orbit coupling brings. The real moments on neptunium, and their order, may be quite different, or they may vanish.", "r²SCAN puts the filled 5f levels of neptunium too high and the empty ones too low, so the real gap may be much wider than r²SCAN's.", "With spin–orbit coupling a gap in r²SCAN is usually too narrow, so it needn't be nearer the real one than the gap without.", "r²SCAN can choose the wrong magnetic order, or give one to a crystal that really has none."], "caution": "The crystal's structure or ground state is in some doubt; see the notes after the results.", "values": {"mean_charges_e": {"K": 0.77, "Pa": 2.49, "Np": 2.22, "N": -1.57}, "mean_basin_volumes_Å3": {"K": 19.9, "Pa": 17.7, "Np": 17.2, "N": 16.5}}, "structure": {"cell": {"a": 6.064, "b": 3.647, "c": 6.615, "beta": 105.75}, "sites": [["K", "1a", 0, 0, 0], ["K", "1e", 0.5, 0.5, 0], ["Pa", "1f", 0, 0.5, 0.5], ["Np", "1g", 0.5, 0, 0.5], ["N", "2m", 0.2408, 0, 0.6607], ["N", "2n", 0.2642, 0.5, 0.3359]], "relaxed_in": "r²SCAN", "starting_structure": "a calculated one from the Alexandria database"}, "ground_state": {"method": "r²SCAN", "program": "our DFT code", "energy_above_hull_meV_per_atom": 32, "magnetic_order": "ferromagnetic", "kind_of_order_is_decided_in_this_method": false}, "notes_on_the_results": {"notes": ["The remaining notes are on the crystal's structure and ground state.", "The magnetic order is undecided, since the lowest states are too close to rank with confidence.", "The gap depends on the order: in r²SCAN and on the same k-points, another state, with opposed spins and no net moment, has a gap that is 0.15 eV wider."]}, "run_times": {"this_property": ["Our DFT code, r²SCAN single point with Bader charges (8 atoms, 288 k-points, spin-polarised): 38 s on 16 vCPUs (Intel Xeon)."]}}